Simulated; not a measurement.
{"formula": "MnBrCl", "space_group": "C2/m", "property": "magnetic ordering temperature, exchange couplings and magnons", "method": {"name": "r²SCAN+U+rVV10 (U = 1.7 eV on Mn) fit to collinear orders' energies, with a classical Monte Carlo", "program": "The DFT code and UppASD 6.0.2", "known_error": "On oxides and fluorides with a U it was mostly too low, and came within a quarter of the measured ordering temperature for 7 of 9 in our first test but only 1 of 11 in a second, where it gave 0.1 to 2 times the measured one, and it was far too high for a ferromagnetic iodide."}, "notes": ["The couplings are from the energies of collinear orders, with the relaxed crystal held. 26 runs were made, in cells of up to 24 atoms. The k-meshes have 18 to 60 points.", "The Curie–Weiss temperature is much rougher than an ordering temperature, and can have the wrong sign where couplings compete.", "With the same couplings, quantum spins S would have mean-field and Curie–Weiss temperatures (S + 1)/S times as large as these classical ones.", "With a U the couplings and magnons may still be too strong. Classical spins order too low, which can hide that in the temperature.", "The remaining notes are on the crystal's structure and ground state.", "In our tests on five chlorides and bromides, the gap in r²SCAN with a U was up to 1.5 eV too narrow.", "r²SCAN+U+rVV10 can choose the wrong magnetic order, or give one to a crystal that really has none."], "caution": "Some of these results are doubtful; see the notes after them.", "values": {"neel_temperature_K": null}, "structure": {"cell": {"a": 13.605, "b": 3.78, "c": 6.514, "beta": 116.74}, "sites": [["Mn", "4i", 0.2497, 0, 0.2465], ["Br", "4i", 0.378, 0, 0.7022], ["Cl", "4i", 0.1383, 0, 0.8093]], "relaxed_in": "r²SCAN+U+rVV10 (U = 1.7 eV on Mn)", "starting_structure": "a calculated one from the Alexandria database"}, "ground_state": {"method": "r²SCAN+U+rVV10", "program": "dft", "energy_above_hull_meV_per_atom": 2, "magnetic_order": "antiferromagnetic"}, "notes_on_the_results": {"notes": ["The fit is too poor for any of the figures below to be given as a value. Such a misfit comes from couplings of more than two spins, from orbitals that are filled differently in different orders, or from longer couplings than could be fitted.", "They are fitted to E = −Σ J e·e over pairs of unit vectors, so a positive J favours parallel spins. There are 7 couplings, out to 6.5 Å, which take in those of longer bonds. Of the couplings, 4 are too small to tell from none, and taken as none. The model lacks a coupling between spins two steps apart along a row of neighbours, at 7.6 Å. The fit misses the energies by 0.35 meV per spin, where those energies span 3.0 meV per spin. The spins are Mn 5.0 μB, by the orders' net moments.", "The chief couplings in meV, each with the first atom's number of such neighbours and how their spins lie: Mn–Mn +0.98 (2 at 3.73 Å, parallel), +0.36 (2 at 3.78 Å, parallel), −0.31 (2 at 6.51 Å, opposed).", "All of one atom's couplings add up to: Mn +3.28 meV. In such a sum each counts as positive where it favours this order. In the model, parallel spins lie 0.61 meV per spin above this order, with the structure held.", "In the model this order is stable against every small turn, so no spiral, canting or other order lies lower.", "In a classical Monte Carlo (UppASD) it orders at 5.3 K, against 13 K in mean field. In one direction its order has next to no stiffness, since its layers or chains are hardly coupled or since couplings cancel, and a lone layer or chain of such spins never quite orders. So the Monte Carlo's figure is only an estimate: the temperature at which the order spreads across the finite sample that was simulated, or across one of its layers. Whether and where the real crystal orders would depend on its anisotropy and on quantum fluctuations, which are left out. The Curie–Weiss temperature is +7.9 K for these classical spins.", "Magnons, by UppASD's linear spin-wave theory without anisotropy: their band is 1.9 meV wide, and long waves travel at 0.24 km/s in the fastest direction. The long waves' speed in the slowest direction couldn't be settled."]}, "run_times": {"this_property": ["r²SCAN+U+rVV10 single point, 11 runs (spin-polarised): from 12 s (6 atoms, 60 k-points) to 28 s (12 atoms, 36 k-points) on 4 vCPUs (Intel Xeon), summing to 3.3 min.", "r²SCAN+U+rVV10 single point, 15 runs (spin-polarised): from 8 s (12 atoms, 36 k-points) to 21 s (24 atoms, 18 k-points) on 16 vCPUs (Intel Xeon), summing to 3.4 min.", "UppASD, classical Heisenberg Monte Carlo temperature scan with the model's ground state and spin waves (4 spins and 12 couplings per cell, supercells of some thousands of spins): 27 s on 16 vCPUs (AMD EPYC).", "Together these used 75 vCPU-minutes."]}}